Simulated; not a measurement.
{"material": "amorphous Al₃O₃N", "defect": "La in place of Al", "method": "These results are calculated by density functional theory, in the hybrid HSE06 unless a key names another functional. The film is modelled by 6 periodic cells, with no surface, which were chosen from 12 for a low energy and a wide gap. First the learned potential PET-MAD-S 1.6 quenched them from the melt at about 60 K/ps, with springs to keep hot anions from pairing. r²SCAN then aged each by keeping whichever of over 100 local disturbances lowered it, and r²SCAN+rVV10 relaxed it to zero stress. Plain r²SCAN then relaxed its atoms once more. Each site is a random Al atom of a cell. The film only relaxes about the defect, and isn't melted or annealed with it, so an impurity that was there during growth may be bonded otherwise. Our plane-wave PAW DFT code relaxed each charge at fixed volume and spin, first in r²SCAN (500 eV) from distorted starts and from the neighbouring charges' structures, and then in HSE06 (450 eV) from the best of those, at the k-point (¼, ¼, ¼), with Γ too for the band edges. Spin–orbit coupling and zero-point motion are left out. Charged cells have Kumagai and Oba's correction, and vertical levels that of Gake et al., both in our own code, with the film's dielectric constants from perturbation theory in r²SCAN, at Γ in one to three of its cells.", "known_error": "In our tests, mostly on vacancies, H and main-group guests in oxides and nitrides, a site's thermodynamic level in HSE06 moved by 0.05 eV in VASP at the same structures (root mean square), by 0.2 in a cell four times as large, and by 0.2 with 60% more starts, which moved a mean of six sites by 0.1. Most hardly moved, and a few by 1 eV or more. Those starts moved HSE06's vertical levels by 0.4 eV, and formation energies in both HSE06 and r²SCAN by 0.2, apart from two sites in Si₃N₄. Where we compared them, HSE06's gaps of such cells lay from about 1.5 eV under measured ones (SiO₂ and AlN) to about 1 over (Nb₂O₅), so whether a level near an edge is in a real film's gap isn't settled.", "check_against_measurements": "We found no measured level of an identified defect in an amorphous nitride. In HSE06, eleven vertical levels in amorphous oxides were 0.9 eV from measured absorption, photoemission and detrapping energies (root mean square), which misses our bar of 0.6, though an absorption also has the attraction that these leave out. The error in a change was 1.2 eV, against 2.1 for predicting none. HSE06's thermodynamic levels in two silicate glasses failed against redox potentials in melts: under 80% of pairs were in order, and changes were worse than predicting none. A melt compensates each charge and these cells don't, and the errors follow the defect's charge, by about 1 eV for each unit.", "definitions": "A level is the Fermi level at which two relaxed charges are equal in energy, whatever barrier lies between them. A vertical level keeps the atoms of its first charge, and has no attraction between electron and hole. Each method's edges are its own highest filled and lowest empty levels of the same cell with nothing added. They can be tail states, and they and the film's own traps can lie on the miscoordinated atoms that a fast quench leaves. U is the level at which a charge gains an electron less that at which it loses one. It is given only at sites where every carrier is on or beside the defect, and the spin on the La changes in both steps with no bond between anions made or broken, so its mean needn't be the difference of the mean levels. A carrier counts as spread if under about half of it lies in a sphere of 15 atoms' volume. So small a cell can't hold a shallow, hydrogen-like state. A state with no unpaired electron is spin-restricted. Each method has its own state of each charge, which is the lowest that it found, except that one with a spread carrier has to be 0.7 eV lower to count, and one with a carrier trapped elsewhere 0.5 eV. Charges that weren't tried can be lower, as the film itself can trap further carriers. A bond is any contact within 0.45 Å of the covalent radii's sum that no third atom bridges at over 80°. Formation energies have the Fermi level at the method's own valence edge, and exchange atoms with double hcp La and fcc Al. They leave out what the glass itself gained, where undoing the defect shows a gain. If the La held all the change, its formal valence would be the charge plus 3. An atom's spin or share is that in its Voronoi cell.", "charges_tried": ["+1", "0", "−1"], "site": "4 of 6", "place_angstrom": [0.79, 8.42, 1.9], "bonds_of_the_Al_that_was_there_in_r2scan": "O at 1.81, O at 1.84, N at 1.90, N at 1.99 Å", "the_host_cells_atoms_by_number_of_bonds_in_r2scan": {"Al": {"4": 29, "5": 16, "6": 3}, "N": {"4": 16}, "O": {"2": 1, "3": 42, "4": 5}}, "structure_before_relaxing_made_from_the_r2scan_host": {"lattice_angstrom": [[10.867, 0.032, 0.323], [0.03, 10.801, -0.168], [0.323, -0.176, 10.201]], "positions_angstrom": {"Al1": [8.42, 8.91, 3.01], "Al2": [0.63, 2.0, 0.18], "Al3": [10.52, 3.15, 3.04], "Al4": [3.74, 2.81, 6.39], "Al5": [0.48, 2.15, 5.44], "Al6": [8.41, 2.18, 0.56], "Al7": [3.02, 9.29, 7.43], "Al8": [9.64, 0.37, 3.91], "Al9": [4.62, 0.62, 4.37], "Al10": [5.89, 6.24, 8.7], "Al11": [7.12, 0.66, 9.19], "Al12": [9.98, 8.2, 4.77], "Al13": [3.56, 6.54, 3.0], "Al14": [8.2, 8.59, 8.22], "Al15": [5.69, 3.24, 8.76], "Al16": [5.46, 9.63, 2.67], "Al17": [10.38, 7.27, 10.14], "Al18": [1.35, 10.23, -0.14], "Al19": [2.68, 3.59, 2.05], "Al20": [4.5, 5.79, 6.05], "Al21": [10.77, 0.24, 8.13], "Al22": [1.92, 7.55, 5.52], "Al23": [1.2, 6.35, 7.61], "Al24": [5.73, 9.75, 7.4], "Al25": [9.29, 10.25, 0.43], "Al26": [5.04, 4.09, 3.75], "Al27": [6.62, 2.37, 5.86], "Al28": [2.7, 4.02, 9.02], "Al29": [7.94, 3.29, 3.18], "Al30": [1.66, 10.26, 5.07], "Al31": [8.18, 10.51, 6.19], "Al32": [10.55, 4.17, 10.3], "Al33": [7.48, 7.21, 5.86], "Al34": [1.64, 0.78, 2.92], "Al35": [6.42, 7.04, 2.78], "Al36": [2.02, 4.36, 4.89], "Al37": [6.06, 8.9, 0.35], "Al38": [4.64, 8.32, 5.11], "Al39": [8.88, 5.59, 8.17], "Al40": [1.63, 6.01, 0.58], "Al41": [3.98, 1.18, 9.07], "Al42": [7.18, 4.75, 0.64], "Al43": [5.55, 2.03, 1.54], "Al44": [8.78, 2.62, 7.37], "Al45": [3.51, 8.38, 0.39], "Al46": [9.34, 6.14, 2.41], "Al47": [10.34, 5.14, 5.7], "N48": [0.23, 3.69, 4.44], "N49": [5.63, 1.62, 9.89], "N50": [10.05, 7.76, 2.96], "N51": [3.91, 2.9, 8.22], "N52": [7.1, 3.12, 1.54], "N53": [10.97, 0.22, 9.98], "N54": [10.61, 5.93, 0.98], "N55": [6.92, 8.76, 1.93], "N56": [2.43, 7.35, 1.59], "N57": [1.17, 5.76, 5.88], "N58": [7.54, 6.77, 7.94], "N59": [4.01, 4.24, 5.27], "N60": [8.91, 9.77, 4.66], "N61": [9.94, 2.92, 1.15], "N62": [0.44, 0.64, 4.34], "N63": [1.34, 2.36, 2.03], "O64": [7.81, 0.49, 0.48], "O65": [2.09, 2.67, 5.9], "O66": [2.11, 5.72, 8.95], "O67": [8.9, 4.61, 9.66], "O68": [4.2, 10.71, 7.72], "O69": [7.63, 6.11, 1.67], "O70": [6.78, 3.27, 7.34], "O71": [4.57, 9.62, 1.08], "O72": [3.02, 9.17, 5.45], "O73": [9.3, 10.03, 7.61], "O74": [10.4, 6.51, 8.54], "O75": [9.11, 2.01, 3.49], "O76": [2.49, 4.97, 3.18], "O77": [5.52, 0.72, 2.81], "O78": [7.65, 7.43, 4.01], "O79": [5.82, 6.76, 5.47], "O80": [5.45, 9.88, 4.54], "O81": [2.95, 9.04, 9.32], "O82": [6.18, 4.7, 9.68], "O83": [9.08, 8.48, 9.84], "O84": [1.08, 3.29, 9.18], "O85": [6.74, 9.51, 9.01], "O86": [9.31, 4.34, 6.97], "O87": [0.32, 8.61, 0.16], "O88": [7.3, 8.9, 6.58], "O89": [1.45, 10.5, 6.86], "O90": [1.86, 7.89, 7.26], "O91": [5.19, 5.62, 2.85], "O92": [9.16, 4.6, 3.26], "O93": [9.42, 10.27, 2.18], "O94": [5.35, 7.35, 9.99], "O95": [3.42, 6.83, 4.88], "O96": [2.98, 11.21, 3.88], "O97": [8.21, 1.59, 5.94], "O98": [1.47, 10.12, 1.73], "O99": [6.74, 0.4, 7.42], "O100": [2.67, 4.52, 0.56], "O101": [4.75, 7.98, 3.2], "O102": [4.67, 8.42, 7.0], "O103": [4.6, 5.6, 7.75], "O104": [4.98, 1.72, 5.66], "O105": [6.62, 3.4, 4.35], "O106": [4.33, 3.03, 2.46], "O107": [2.53, 0.9, 10.01], "O108": [0.8, 8.6, 4.63], "O109": [8.37, 2.02, 8.99], "O110": [9.38, 6.77, 5.74], "O111": [10.42, 1.8, 7.26], "La112": [0.79, 8.42, 1.9]}}, "gap_in_hse06_ev": 4.61, "gap_in_r2scan_ev": 3.72, "levels": [{"charges": "+1/0", "above_valence_edge_in_hse06_ev": 1.03, "below_conduction_edge_in_hse06_ev": 3.57, "above_valence_edge_in_r2scan_ev": 0.47, "notes_on_hse06": ["Here the spin changes on the atoms beside the La, and hardly on the La itself."]}, {"charges": "0/−1", "above_valence_edge_in_hse06_ev": 3.98, "below_conduction_edge_in_hse06_ev": 0.63, "above_valence_edge_in_r2scan_ev": 3.24, "notes_on_hse06": ["Here a carrier lies mainly on the film's atoms beyond the defect's first neighbours at charge −1, in a trap that the film has anyway or that the defect made."]}], "vertical_levels": [{"from_charge": "+1", "to_charge": "0", "above_valence_edge_in_hse06_ev": 2.76, "below_conduction_edge_in_hse06_ev": 1.85}, {"from_charge": "0", "to_charge": "+1", "above_valence_edge_in_hse06_ev": -0.29, "below_conduction_edge_in_hse06_ev": 4.89, "notes_on_hse06": ["Here it lies within the valence band."]}], "states_in_hse06": [{"charge": "+1", "unpaired_electrons": 1, "carriers": "on or beside the defect", "lowest_of_the_charges_tried_at_fermi_levels": "below 1.03 eV", "formation_energy_in_r2scan_ev": -0.78, "correction_included_in_hse06_ev": 0.46, "bonds_of_the_added_La": "O at 2.24, O at 2.36, O at 2.42, N at 2.43, N at 2.44, O at 2.79, O at 2.95 Å", "atoms_with_most_spin": [{"atom": "N50", "spin": 0.61, "from_the_added_atom_angstrom": 2.4, "bonds": "Al at 1.79, Al at 1.88, Al at 1.89, La at 2.44 Å"}, {"atom": "O78", "spin": 0.29, "from_the_added_atom_angstrom": 4.5, "bonds": "Al at 1.83, Al at 1.95, Al at 2.09, Al at 2.16 Å"}], "other_minima": [{"uncorrected_energy_over_this_in_hse06_ev": 0.07, "unpaired_electrons": 1}], "unpaired_electrons_tried_in_either_method": [1], "starts": {"HSE06": 4, "r²SCAN": 13}, "largest_force_ev_per_angstrom": 0.01, "relaxed_positions_of_atoms_that_moved_over_0.15_angstrom": {"Al1": [8.29, 9.06, 3.0], "Al7": [2.97, 9.32, 7.58], "Al12": [9.51, 8.04, 4.92], "Al22": [1.78, 7.52, 5.46], "Al30": [1.86, 10.55, 5.09], "Al33": [7.3, 7.11, 6.06], "Al34": [1.71, 0.98, 2.92], "Al38": [4.44, 8.35, 4.96], "Al46": [9.21, 6.0, 2.31], "N50": [9.49, 7.59, 3.09], "N56": [2.63, 7.24, 1.53], "O72": [2.67, 9.04, 4.75], "O78": [7.56, 7.48, 4.16], "O80": [5.29, 9.91, 4.46], "O87": [0.16, 8.83, 0.17], "O96": [3.01, 11.52, 3.98], "O98": [1.71, 10.44, 1.64], "O102": [4.45, 8.63, 6.75], "O108": [0.34, 8.21, 4.77], "O110": [9.14, 6.57, 5.89], "La112": [0.83, 8.56, 2.49]}}, {"charge": "0", "unpaired_electrons": 0, "lowest_of_the_charges_tried_at_fermi_levels": "above 1.03 eV and below 3.98 eV", "formation_energy_in_r2scan_ev": -0.31, "bonds_of_the_added_La": "O at 2.25, N at 2.29, O at 2.40, N at 2.43, O at 2.65, O at 2.83, O at 2.83 Å", "other_minima": [{"uncorrected_energy_over_this_in_hse06_ev": 0.26, "unpaired_electrons": 0}], "unpaired_electrons_tried_in_either_method": [0], "starts": {"HSE06": 2, "r²SCAN": 9}, "largest_force_ev_per_angstrom": 0.044, "relaxed_positions_of_atoms_that_moved_over_0.15_angstrom": {"Al7": [2.97, 9.29, 7.58], "Al9": [4.68, 0.89, 4.21], "Al12": [9.51, 8.04, 4.92], "Al22": [1.82, 7.44, 5.43], "Al30": [1.16, 10.03, 5.24], "Al33": [7.29, 7.02, 6.0], "Al34": [1.7, 0.96, 2.95], "Al38": [4.24, 8.59, 4.82], "N50": [9.66, 7.63, 3.14], "N56": [2.66, 7.21, 1.47], "O65": [2.01, 2.71, 6.09], "O72": [2.53, 9.07, 4.64], "O77": [5.63, 0.79, 2.7], "O78": [7.35, 7.64, 4.26], "O79": [6.08, 5.91, 5.55], "O80": [5.18, 10.04, 4.38], "O87": [0.17, 8.82, 0.14], "O89": [1.42, 10.36, 6.95], "O90": [2.01, 7.85, 7.13], "O96": [3.08, 11.89, 3.79], "O98": [1.67, 10.45, 1.62], "O102": [4.48, 8.65, 6.6], "O103": [4.5, 5.78, 7.77], "O108": [0.31, 8.42, 5.03], "O110": [9.15, 6.55, 5.84], "La112": [0.85, 8.52, 2.43]}}, {"charge": "−1", "unpaired_electrons": 1, "carriers": "some trapped elsewhere in the film", "lowest_of_the_charges_tried_at_fermi_levels": "above 3.98 eV", "formation_energy_in_r2scan_ev": 2.93, "correction_included_in_hse06_ev": -0.12, "bonds_of_the_added_La": "O at 2.29, N at 2.33, N at 2.44, O at 2.47, O at 2.67, O at 2.91, O at 2.92 Å", "atoms_with_most_spin": [{"atom": "Al22", "spin": 0.29, "from_the_added_atom_angstrom": 3.1, "bonds": "O at 1.84, O at 1.86, O at 1.89, N at 1.92, O at 1.99 Å"}, {"atom": "La112", "spin": 0.2}, {"atom": "Al13", "spin": 0.15, "from_the_added_atom_angstrom": 3.3, "bonds": "O at 1.86, O at 1.89, O at 1.91, N at 1.92, O at 2.03 Å"}], "unpaired_electrons_tried_in_either_method": [1], "starts": {"HSE06": 2, "r²SCAN": 11}, "largest_force_ev_per_angstrom": 0.023, "relaxed_positions_of_atoms_that_moved_over_0.15_angstrom": {"Al1": [8.28, 8.94, 3.09], "Al9": [4.7, 0.88, 4.22], "Al12": [9.56, 8.07, 4.94], "Al22": [1.85, 7.39, 5.27], "Al30": [1.19, 10.04, 5.28], "Al33": [7.31, 7.02, 6.0], "Al34": [1.72, 0.95, 2.95], "Al38": [4.28, 8.59, 4.86], "N50": [9.63, 7.63, 3.17], "N56": [2.68, 7.2, 1.39], "O65": [2.02, 2.69, 6.09], "O72": [2.6, 9.16, 4.74], "O77": [5.62, 0.78, 2.69], "O78": [7.26, 7.64, 4.27], "O79": [6.17, 5.8, 5.63], "O80": [5.23, 10.04, 4.39], "O87": [0.17, 8.83, 0.13], "O89": [1.42, 10.39, 6.99], "O90": [2.03, 7.85, 7.04], "O95": [3.6, 6.85, 5.0], "O96": [3.12, 11.94, 3.77], "O98": [1.7, 10.43, 1.63], "O102": [4.54, 8.64, 6.65], "O103": [4.52, 5.73, 7.8], "O106": [4.41, 3.15, 2.39], "O108": [0.32, 8.48, 5.07], "O110": [9.17, 6.57, 5.84], "La112": [0.89, 8.47, 2.47]}}]}